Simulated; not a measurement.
{"formula": "NpCo2B6", "space_group": "Immm", "property": "relaxed structure and formation energy", "method": {"name": "r²SCAN", "program": "dft", "known_error": "On compounds of Pa to Cm in our tests, with or without rVV10, it missed over 50 measured formation enthalpies by 0.07 to 0.08 eV per atom and 147 volumes by 2.2% on average."}, "notes": ["A learned potential took the relaxation's first steps, and DFT finished it. No distortion of lower symmetry was looked for, except any that an order of spins or orbitals brings, so the crystal may be unstable against one.", "The values with spin–orbit coupling rest on a further run, with no atom moved and the spins started along c. All the others leave it out. With Pa to Cm we haven't tested the coupling's effect on the formation energy against measurement, and it can differ much between functionals and between programs.", "The hull is built from a list of measured and predicted phases of these elements, in the same method. Most of those were relaxed by a learned potential and then loosely by DFT, which in a few left the potential's cell as it was.", "In our tests the cohesive energies of 22 transition metals missed by 0.4 eV per atom on average, and a compound carries its elements' errors in proportion.", "In our tests the cohesive energies of Th to Cm missed by up to 1 eV per atom.", "The states at the Fermi level are averaged over about 0.1 eV.", "A label such as B1 counts that element's sites, in the structure's order.", "Our list of phases has no other structure of this formula, so none was compared.", "r²SCAN puts the magnetic metals Cr, Fe and Co too low in energy beside many of their compounds, so one that has been made can seem unstable, most of all where that element is among its competing phases. In our tests, the formation energies of CoSb, Co₂P, Zr₂Co, HfCo₂, FeGe, FeSi and Cr₃Si lay about 0.1 to 0.2 eV per atom above measured ones, but those of Pt's alloys with Cr or Fe (CrPt₃, FePt, FePt₃ and Fe₃Pt) lay about as far below.", "A partly filled 5f shell has several states in r²SCAN, and a calculation can end in one that is up to 0.1 eV per atom above the lowest, with another gap and another ranking of the magnetic orders. In our tests, r²SCAN's volumes for metals with moments on uranium, plutonium or americium ran from 6% too small to 15% too large.", "The moments on neptunium are the spins alone, without the orbital moment, which opposes the spin and is usually as large or larger. The real moments on neptunium, and their order, may be quite different, and in many such metals they vanish.", "Neptunium has no stable isotope, so this crystal is radioactive.", "r²SCAN can give a metal moments that are too large, or that the real one lacks, and can choose the wrong order."], "caution": "Some of these results are doubtful; see the notes after them.", "structure": {"cell": {"a": 3.132, "b": 6.14, "c": 8.206}, "sites": [["Np", "2a", 0, 0, 0], ["Co", "4j", 0.5, 0, 0.343], ["B", "4h", 0, 0.1443, 0.5], ["B", "8l", 0, 0.2368, 0.3043]], "relaxed_in": "r²SCAN", "before_relaxation": {"source": "a calculated one from the Open Quantum Materials Database", "space_group": "Immm", "cell": {"a": 3.11, "b": 6.104, "c": 8.218}, "sites": [["Np", "2a", 0, 0, 0], ["Co", "4j", 0.5, 0, 0.3452], ["B", "4h", 0, 0.1471, 0.5], ["B", "8l", 0, 0.2386, 0.3041]]}}, "values": {"formation_energy_eV_per_atom": -0.477, "energy_above_hull_meV_per_atom": 0, "cohesive_energy_eV_per_atom": 6.14, "band_gap_eV": 0.0, "states_at_fermi_level_per_eV_per_atom": 0.23, "unenhanced_sommerfeld_coefficient_mJ_per_K2_per_mol_of_atoms": 0.54, "density_g_per_cm3": 8.83, "volume_Å3_per_atom": 8.77, "magnetic_order": "antiferromagnetic", "kind_of_order_is_decided_in_this_method": true, "net_moment_μB_per_formula_unit": 0.0, "formation_energy_with_spin_orbit_eV_per_atom": -0.467, "band_gap_with_spin_orbit_eV": 0.0, "states_at_fermi_level_with_spin_orbit_per_eV_per_atom": 0.24, "dimensions_of_bonding": 3, "is_polar": false, "nearest_neighbours_Å": {"B–B": 1.7, "Co–B": 2.02, "Np–B": 2.69}, "neighbours": {"Np": "16 B (4 at 2.69, 8 at 2.76 and 4 at 2.89 Å), 2 Np at 3.13 Å and 4 Co at 3.22 Å", "Co": "10 B (2 at 2.02, 4 at 2.16 and 4 at 2.21 Å), 1 Co at 2.58 Å and 2 Np at 3.22 Å [2 more Co at 3.13 Å]", "B1": "3 B (2 at 1.70 and 1 at 1.77 Å), 4 Co at 2.21 Å and 2 Np at 2.69 Å", "B2": "3 B (1 at 1.70 and 2 at 1.81 Å), 3 Co (1 at 2.02 and 2 at 2.16 Å) and 3 Np (2 at 2.76 and 1 at 2.89 Å)"}, "lowest_mixture_of_other_formulas": [{"formula": "NpB4", "space_group": "P4/mbm", "share_of_atoms": 0.556, "formation_energy_eV_per_atom": -0.598, "structure_is_from": "the Materials Project"}, {"formula": "CoB", "space_group": "Pnma", "share_of_atoms": 0.444, "formation_energy_eV_per_atom": -0.287, "structure_is_from": "the Materials Project"}], "energy_above_that_mixture_meV_per_atom": -17}, "notes_on_the_results": {"notes": ["The formation energy is relative to α-Np, ferromagnetic fcc Co (lower in r²SCAN than its usual form) and α-rhombohedral B.", "The relaxed crystal is itself among the listed phases, one from OQMD.", "In its magnetic order, a distortion shifts atoms by up to 0.01 Å, which is averaged out in the structure that is given.", "It has no gap, as the valence and conduction bands overlap, by at least 0.51 eV. DFT can miss strong correlation in the 5f bands of neptunium, so the real states at the Fermi level may be quite different.", "With spin–orbit coupling it has no gap, as the valence and conduction bands overlap by at least 0.49 eV. Without it there is none, as they overlap by at least 0.51 eV. The two overlaps come from different k-points, so a change in them needn't all be the coupling's."]}, "run_times": {"relaxation_and_ground_state": ["The learned potential PET-OMat, first guess at the structure, which DFT may not use (9 atoms): 11 s on 4 vCPUs (AMD EPYC).", "r²SCAN single point, 5 runs (9 atoms, spin-polarised): from 31 s (432 k-points, light settings) to 44 s (135 k-points) on 4 vCPUs (Intel Xeon), summing to 3.2 min.", "r²SCAN single point, 10 runs (spin-polarised): from 24 s (18 atoms, 288 k-points, light settings) to 94 s (18 atoms, 576 k-points) on 16 vCPUs, summing to 8.8 min.", "r²SCAN relaxation, 3 runs (spin-polarised): from 92 s (9 atoms, 576 k-points, 9 steps) to 9.2 min (36 atoms, 147 k-points, 9 steps) on 16 vCPUs (Intel Xeon), summing to 14 min.", "r²SCAN single point with band energies, 3 runs (36 atoms, 288 k-points, spin-polarised): from 84 s (bands at 95 k-points) to 3.9 min (bands at 210 k-points) on 16 vCPUs, summing to 7.5 min.", "r²SCAN single point with density of states (36 atoms, 75 k-points, 600-point k-mesh for the density of states, spin-polarised): 70 s on 16 vCPUs (Intel Xeon).", "r²SCAN+SOC single point with density of states (36 atoms, 75 k-points, 600-point k-mesh for the density of states): 15 min on 16 vCPUs (AMD EPYC).", "r²SCAN+SOC single point with band energies (36 atoms, 75 k-points, bands at 13 k-points): 12 min on 16 vCPUs (Intel Xeon).", "Together these used 16 vCPU-hours."]}}